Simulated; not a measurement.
{"formula": "Y3NiIr2Al3", "space_group": "P-62m", "property": "electric field gradients and quadrupole couplings", "method": {"name": "r²SCAN", "program": "our DFT code", "known_error": "These runs use's own PAW data, which differ from the ground state's."}, "notes": ["The gradients are for atoms at rest. Vzz is the tensor's principal value of largest size. A coupling is the size of eQVzz/h, for the isotope's tabulated quadrupole moment Q (Stone, IAEA, INDC(NDS)-0833, 2021).", "Spin–orbit coupling is left out, which can move the gradients at and beside Ir. In our tests it moved some heavy elements' by next to nothing, and Bi's in Bi₂Se₃ by over half."], "caution": "Some of these results are doubtful; see the notes after them.", "structure": {"cell": {"a": 6.896, "c": 4.063}, "sites": [["Y", "3f", 0.4094, 0, 0], ["Ni", "1a", 0, 0, 0], ["Ir", "2d", "1/3", "2/3", 0.5], ["Al", "3g", 0.7665, 0, 0.5]], "relaxed_in": "r²SCAN", "starting_structure": "a calculated one from the Open Quantum Materials Database"}, "values": {"sites": {"Y": {"Vzz_1e21_V_per_m2": -5.56, "asymmetry": 0.1}, "Ni": {"Vzz_1e21_V_per_m2": -2.33, "asymmetry": 0.0, "isotope": "61Ni", "quadrupole_coupling_size_MHz": 9.12, "highest_NQR_line_MHz": 4.56}, "Ir": {"Vzz_1e21_V_per_m2": 27.0, "asymmetry": 0.0, "Vzz_axis": "along c", "isotope": "191Ir", "quadrupole_coupling_size_MHz": 532, "highest_NQR_line_MHz": 266}, "Al": {"Vzz_1e21_V_per_m2": 0.94, "asymmetry": 0.96, "isotope": "27Al", "quadrupole_coupling_size_MHz": 3.33, "highest_NQR_line_MHz": 0.887}}}, "ground_state": {"method": "r²SCAN", "program": "our DFT code", "energy_above_hull_meV_per_atom": 39, "magnetic_order": "none"}, "notes_on_the_results": {"notes": ["By Löwdin's projections in our DFT code, Ir's d orbitals hold 8.21 electrons, and dxy + dx²−y² − (dxz + dyz)/2 − dz² is −0.07, with z along the axis of Vzz. These counts move charge from anions to cations, so they compare only between sites with like neighbours, and to about 0.03 electron. A positive imbalance makes Vzz more positive, but uneven p orbitals, which aren't counted, often outweigh it.", "The gradient at Ir is less sure than the known error says.", "The gradient at Ni is less sure than the known error says. In our repeats of gradients over 0.3 × 10²¹ V/m² that passed our other checks, our DFT code's and VASP's sizes differed by over a quarter at 17 of 48 sites of Ni, against 4% of the sites of most other elements.", "At Y, Ni and Al, a coarser mesh of k-points may change the gradient by up to a quarter, or by 0.04 × 10²¹ V/m² where it is small.", "Where the asymmetry is near 1, Vzz's sign and axis say little."]}, "run_times": {"this_property": ["Our DFT code, r²SCAN single point with electric field gradients (9 atoms, 2,880 k-points): 2.4 min on 4 vCPUs (Intel Xeon).", "Our DFT code, r²SCAN single point with electric field gradients on a coarser k-mesh as a check (9 atoms, 1,296 k-points): 32 s on 4 vCPUs (Intel Xeon).", "Our DFT code, r²SCAN single point (9 atoms, 588 k-points): 24 s on 4 vCPUs (AMD EPYC).", "Together these used 13 vCPU-minutes."]}}